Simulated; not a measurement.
{"formula": "TlBa2LaSe4", "space_group": "P2/m", "property": "electric field gradients and quadrupole couplings", "method": {"name": "r²SCAN+rVV10", "program": "dft", "known_error": "In our tests on 74 crystals, 83 quadrupole couplings of various elements lay typically 10% from the measured ones, and within 25% four times in five, though small ones can be far off."}, "notes": ["The gradients are for atoms at rest. Vzz is the tensor's principal value of largest size. A coupling is the size of eQVzz/h, for the isotope's tabulated quadrupole moment Q (Stone, IAEA, INDC(NDS)-0833, 2021). A site's number counts its element's sites in the structure's order.", "Spin–orbit coupling is left out, which can move the gradients at and beside Tl. In our tests it moved some heavy elements' by next to nothing, and Bi's in Bi₂Se₃ by over half.", "We haven't compared a gradient at Tl with measurement, so the known error doesn't cover it.", "The remaining notes are on the crystal's structure and ground state.", "Without spin–orbit coupling, a narrow gap in r²SCAN+rVV10 of a compound of Sb, Te, Hg or Tl can be too wide as well as too narrow."], "caution": "Some of these results are doubtful; see the notes after them.", "values": {"sites": {"Tl": {"Vzz_1e21_V_per_m2": 2.36, "asymmetry": 0.99}, "Ba1": {"Vzz_1e21_V_per_m2": 2.62, "asymmetry": 0.83, "isotope": "137Ba", "quadrupole_coupling_size_MHz": 15.0, "highest_NQR_line_MHz": 8.29}, "Ba2": {"Vzz_1e21_V_per_m2": 3.53, "asymmetry": 0.4, "isotope": "137Ba", "quadrupole_coupling_size_MHz": 20.1, "highest_NQR_line_MHz": 10.3}, "La": {"Vzz_1e21_V_per_m2": -7.07, "asymmetry": 0.55, "Vzz_axis": "towards a neighbouring Se", "isotope": "139La", "quadrupole_coupling_size_MHz": 35.2, "highest_NQR_line_MHz": 7.31}, "Se1": {"Vzz_1e21_V_per_m2": -3.23, "asymmetry": 0.12}, "Se2": {"Vzz_1e21_V_per_m2": 1.7, "asymmetry": 0.47}}}, "structure": {"cell": {"a": 7.742, "b": 4.558, "c": 8.007, "beta": 108.89}, "sites": [["Tl", "1a", 0, 0, 0], ["Ba", "1e", 0.5, 0.5, 0], ["Ba", "1g", 0.5, 0, 0.5], ["La", "1f", 0, 0.5, 0.5], ["Se", "2m", 0.2314, 0, 0.7302], ["Se", "2n", 0.2399, 0.5, 0.2691]], "relaxed_in": "r²SCAN+rVV10", "starting_structure": "a calculated one from the Alexandria database"}, "ground_state": {"method": "r²SCAN+rVV10", "program": "dft", "energy_above_hull_meV_per_atom": 56, "magnetic_order": "none"}, "notes_on_the_results": {"notes": ["Where the asymmetry is near 1, Vzz's sign and axis say little."]}, "run_times": {"this_property": ["r²SCAN+rVV10 single point with electric field gradients (8 atoms, 144 k-points): 34 s on 4 vCPUs (Intel Xeon)."]}}